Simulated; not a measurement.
{"formula": "Co(SCN)2", "space_group": "C2/m", "property": "phonon spectrum", "method": {"name": "harmonic phonons by finite displacements in r²SCAN+rVV10", "program": "Our DFT code for the forces and phonopy 4.13 for the interpolation, with our own scripts for the force constants and sums", "known_error": "In our tests of r²SCAN, 11 of 136 crystals with a measured structure had an imaginary mode, and in 7 crystals whose lowest mode was at 20i to 73i cm⁻¹, VASP's lay within 9 cm⁻¹ of it."}, "notes": ["The force constants are from frozen waves at 6 distinct wavevectors, on a superlattice that is at least 7 Å across.", "The LO–TO splitting is from Born charges and ε∞ found by perturbation theory in our DFT code with PBEsol+U, on the crystal as relaxed in PBEsol+U, with a U of 3.32 eV on Co, so the longitudinal modes and the highest frequency are less sure than the rest.", "The optical frequencies at Γ are without the shift of the longitudinal modes.", "The zone's boundary is listed only where a wave doubles the cell.", "The dispersion's lines are in the reciprocal axes of the conventional cell, and run from Γ up to the wave that doubles the primitive cell. A point with * is interpolated, which is least sure for the lowest branches, and can make a real mode imaginary. At ζ = 0 the longitudinal modes have their shift for that direction. On a superlattice under 10 Å across, a low mode with * can be off by half or more, as one was in our test of HfVGe.", "A negative frequency is an imaginary one.", "Wavevectors q are in the reciprocal axes of the conventional cell.", "The remaining notes are on the crystal's structure and ground state.", "Without a U, the gap in r²SCAN+rVV10 of a compound with moments on an open d shell can be several times too narrow.", "r²SCAN+rVV10 can choose the wrong magnetic order, or give one to a crystal that really has none."], "caution": "Some of these results are doubtful; see the notes after them.", "structure": {"cell": {"a": 10.202, "b": 3.589, "c": 5.943, "beta": 105.62}, "sites": [["Co", "2a", 0, 0, 0], ["C", "4i", 0.2344, 0, 0.79], ["N", "4i", 0.1316, 0, 0.8404], ["S", "4i", 0.3847, 0, 0.7383]], "relaxed_in": "r²SCAN+rVV10", "starting_structure": "a measured one from the Crystallography Open Database"}, "values": {"has_imaginary_modes": true, "most_imaginary_frequency_cm-1": -98, "most_imaginary_at": "q = (1, 0, 0)", "highest_frequency_cm-1": 2207, "optical_frequencies_at_gamma_cm-1": [13, 183, 184, 206, 223, 237, 290, 300, 317, 399, 453, 454, 456, 471, 821, 830, 2185, 2199], "highest_longitudinal_frequency_at_gamma_cm-1": 2205, "frequencies_at_zone_boundary_cm-1": {"q = (1, 0, 0)": [-98, 72, 82, 174, 180, 195, 209, 233, 254, 282, 317, 321, 401, 422, 442, 456, 460, 820, 824, 2193, 2204], "q = (1, 0, 1/2)": [-70, 70, 77, 174, 180, 194, 205, 232, 249, 285, 319, 321, 399, 422, 430, 457, 472, 820, 825, 2193, 2203], "q = (0, 0, 1/2)": [-62, 23, 40, 63, 186, 192, 204, 217, 237, 289, 299, 311, 401, 455, 455, 458, 467, 821, 830, 2178, 2206], "q = (1/2, 1/2, 1/2)": [51, 99, 129, 155, 197, 201, 211, 228, 252, 301, 306, 330, 399, 431, 458, 461, 471, 811, 820, 2176, 2184], "q = (1/2, 1/2, 0)": [59, 108, 128, 156, 197, 199, 211, 231, 249, 299, 304, 330, 398, 427, 460, 464, 473, 811, 820, 2177, 2183]}, "dispersion_cm-1": {"(ζ, 0, 0)": {"ζ = 0": [0, 0, 0, 13, 183, 193, 206, 223, 237, 290, 303, 317, 401, 453, 454, 456, 474, 825, 830, 2199, 2205], "ζ = 1/4*": [-50, 20, 48, 78, 181, 192, 206, 225, 236, 295, 301, 314, 403, 447, 455, 458, 470, 824, 830, 2198, 2205], "ζ = 1/2*": [-75, 45, 63, 144, 178, 190, 201, 235, 236, 292, 306, 314, 405, 436, 454, 458, 462, 821, 828, 2196, 2205], "ζ = 3/4*": [-92, 70, 71, 177, 179, 195, 196, 233, 250, 282, 316, 316, 403, 426, 446, 457, 460, 820, 825, 2194, 2205], "ζ = 1": [-98, 72, 82, 174, 180, 195, 209, 233, 254, 282, 317, 321, 401, 422, 442, 456, 460, 820, 824, 2193, 2204]}, "(0, ζ, 0)": {"ζ = 0": [0, 0, 0, 13, 184, 192, 206, 223, 237, 291, 300, 317, 399, 453, 454, 456, 471, 821, 830, 2185, 2199], "ζ = 1/4*": [-27, 56, 103, 134, 174, 196, 213, 222, 243, 303, 304, 309, 399, 446, 456, 467, 467, 815, 828, 2180, 2190], "ζ = 1/2*": [57, 104, 135, 140, 199, 202, 208, 240, 252, 292, 310, 322, 400, 438, 450, 464, 473, 808, 823, 2177, 2182], "ζ = 3/4*": [56, 115, 120, 173, 176, 186, 196, 243, 251, 283, 315, 324, 399, 434, 438, 461, 466, 814, 822, 2186, 2192], "ζ = 1": [-98, 72, 82, 174, 180, 195, 209, 233, 254, 282, 317, 321, 401, 422, 442, 456, 460, 820, 824, 2193, 2204]}, "(0, 0, ζ)": {"ζ = 0": [0, 0, 0, 13, 183, 185, 206, 223, 237, 290, 300, 317, 399, 453, 454, 456, 471, 821, 830, 2185, 2199], "ζ = 1/8*": [-33, 9, 24, 30, 183, 186, 206, 222, 237, 290, 300, 316, 400, 454, 455, 456, 470, 821, 830, 2184, 2200], "ζ = 1/4*": [-49, 16, 37, 44, 184, 187, 206, 220, 237, 290, 300, 314, 400, 454, 456, 456, 469, 821, 830, 2181, 2203], "ζ = 3/8*": [-59, 21, 40, 58, 185, 190, 205, 218, 237, 289, 300, 312, 400, 454, 455, 458, 468, 821, 830, 2179, 2205], "ζ = 1/2": [-62, 23, 40, 63, 186, 192, 204, 217, 237, 289, 299, 311, 401, 455, 455, 458, 467, 821, 830, 2178, 2206]}}, "density_of_states": {"bin_width_cm-1": 200, "percent_of_modes": [26, 31, 21, 0, 10, 0, 0, 0, 0, 0, 8, 1], "percent_imaginary": 2.0}, "mean_frequency_cm-1": null, "zero_point_energy_meV_per_atom": null, "vibrational_entropy_J_per_K_mol_atoms": null, "isochoric_heat_capacity_J_per_K_mol_atoms": null}, "ground_state": {"method": "r²SCAN+rVV10", "program": "our DFT code", "energy_above_hull_meV_per_atom": 360, "magnetic_order": "antiferromagnetic", "kind_of_order_is_decided_in_this_method": false}, "notes_on_the_results": {"notes": ["There are imaginary modes at 3 of the 6 wavevectors that were calculated. The lowest calculated mode is 98i cm⁻¹ at the zone-boundary point q = (1, 0, 0). It has 84% of its kinetic energy on S and 12% on C, and moves the atoms mostly along b. S moves furthest. So the crystal would distort at 0 K, unless zero-point motion prevents it. Heat can make such a structure stable, which harmonic phonons can't show.", "The sums over the modes don't count as values, since they need every mode to be real. With every imaginary mode, which is 2.0% of all, taken as a real one of the same size, the sums over the zone give a mean frequency of 504 cm⁻¹, a zero-point energy of 93.8 meV per atom, and at 298 K an entropy of 20.5 and a heat capacity of 17.9 J/(K·mol of atoms). The lowest gap in the spectrum runs from 254 to 281 cm⁻¹.", "The forces are those of its calculated antiferromagnetic order at 0 K.", "The remaining notes are on the crystal's structure and ground state.", "Its volume ends 10% smaller than in the measured structure from which it began. The calculation leaves out thermal and zero-point expansion.", "An atom of Co has a shortest bond of 1.84 Å, against 2.03 in the starting structure. So it may have ended in a lower spin state than the real crystal's, and then the structure, moments and gap aren't the real one's.", "The magnetic order is undecided, since the lowest states are too close to rank with confidence."]}, "run_times": {"this_property": ["Our DFT code, r²SCAN+rVV10 single point, 65 runs (spin-polarised): from 26 s (14 atoms, 280 k-points) to 1.8 min (28 atoms, 140 k-points) on 16 vCPUs (AMD EPYC), summing to 63 min.", "Our DFT code, PBEsol+U single point, 4 runs (14 atoms, spin-polarised): from 6 s (25 k-points, light settings) to 9 s (54 k-points) on 4 vCPUs (AMD EPYC), summing to 29 s.", "Our DFT code, PBEsol+U single point (14 atoms, 200 k-points, spin-polarised): 9 s on 16 vCPUs (AMD EPYC).", "Our DFT code, PBEsol+U search for the lowest filling of the orbitals, 2 runs (14 atoms, 15 k-points, spin-polarised, light settings): 4 to 11 s each on 4 vCPUs (AMD EPYC).", "Our DFT code, PBEsol+U relaxation, 3 runs (14 atoms, spin-polarised): from 10 s (108 k-points, 2 steps) to 19 s (108 k-points, 9 steps) on 16 vCPUs (AMD EPYC), summing to 45 s.", "Our DFT code, PBEsol+U single point with band energies, 3 runs (14 atoms, 200 k-points, spin-polarised): from 9 s (bands at 20 k-points) to 17 s (bands at 168 k-points) on 16 vCPUs (AMD EPYC), summing to 37 s.", "Our DFT code, PBEsol+U DFPT permittivity and Born charges with their ground state (14 atoms, 200 k-points, 800-point k-mesh for the field's response in a reduced basis, 1,536-point k-mesh for the sum of the electric susceptibility, spin-polarised): 12 min on 32 vCPUs (AMD EPYC).", "phonopy, phonon spectrum and thermal properties from given force constants (7 atoms): 4 s on 4 vCPUs (AMD EPYC).", "phonopy, phonon density of states from given force constants (7 atoms): 3 s on 4 vCPUs (AMD EPYC).", "phonopy, phonon dispersion from given force constants (7 atoms): 2 s on 4 vCPUs (AMD EPYC).", "Together these used 24 vCPU-hours."]}}